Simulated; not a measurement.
{"formula": "Rb2Cr2O7", "space_group": "C2/c", "property": "spin–orbit splittings at the band edges", "method": {"name": "r²SCAN with spin–orbit coupling", "program": "dft", "known_error": "In our tests on 11 semiconductors with no atom heavier than tellurium, r²SCAN's split-off energies were typically 5% under the measured ones (in Carrier and Wei, arXiv:cond-mat/0403409), while its gaps are usually too narrow, and its spin splittings have had only one test against measurement (Sakano et al., arXiv:1205.3005)."}, "notes": ["The bands, and so the gap, were made self-consistent with spin–orbit coupling, with no atom moved.", "The crystal has an inversion, which with time reversal keeps every level twofold, so no band's spins are split.", "Coordinates of k are in the reciprocal axes of the conventional cell.", "The remaining notes are on the crystal's structure and ground state.", "In a chromate or an alkali metal's vanadate, the gap in r²SCAN can be too wide, as four were by 15 to 23% in our tests."], "values": {"r²SCAN_gap_without_the_coupling_eV": 3.11, "r²SCAN_gap_with_the_coupling_eV": 3.1, "valence_top_at": "near k = (0.25, 0.42, 0.17)", "conduction_bottom_at": "Γ", "valence_spin_splitting_meV": 0, "valence_spin_splitting_coefficient_α_eV_Å": 0, "conduction_spin_splitting_meV": 0, "conduction_spin_splitting_coefficient_α_eV_Å": 0}, "structure": {"cell": {"a": 13.326, "b": 7.605, "c": 7.712, "beta": 91.57}, "sites": [["Rb", "8f", 0.1461, 0.1453, 0.3516], ["Cr", "8f", 0.101, 0.3289, 0.859], ["O", "4e", 0, 0.5632, 0.25], ["O", "8f", 0.0585, 0.2016, 0.0073], ["O", "8f", 0.1583, 0.2093, 0.7203], ["O", "8f", 0.1763, 0.4737, 0.9397]], "relaxed_in": "r²SCAN", "starting_structure": "a measured one from the Crystallography Open Database"}, "ground_state": {"method": "r²SCAN", "program": "dft", "energy_above_hull_meV_per_atom": 0, "magnetic_order": "none"}, "notes_on_the_results": {"notes": ["Without the coupling, neither edge is a threefold level that lies clear of the other bands, so no split-off energy is given."]}, "run_times": {"this_property": ["r²SCAN+SOC single point with band energies (22 atoms, 3×3×3 k-mesh, with a search for the band edges over many further k-points): 17 s on 16 vCPUs (AMD EPYC)."]}}